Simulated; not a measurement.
{"step": "C2H6* → C2H5* + H*", "face": "Ru(10-11)", "about": "Part of a network of reactions for the thermal atomic layer deposition of Ru on itself. The slab was cut from the crystal at rev-vdW-DF2's lattice (a = 2.711, c = 4.276 Å), and is 6.5 Å thick, with its lowest 50% of atoms held. In rev-vdW-DF2 its surface energy is 10% above that of the lowest face that was tried, (0001). In rev-vdW-DF2's tests of this slab with Cl, CO and an adatom, a finer k-mesh than the energies' moved an energy of adsorption by up to 0.02 eV (1.0%), a wider cell (where the site was the same) by 0.008 eV (0.4%), and more held layers by 0.09 eV (4.8%), where the percentages are of those energies' mean size.", "method": "Plane-wave PAW DFT in our DFT code. rev-vdW-DF2 made the structures and vibrations, from starts that learned potentials proposed, and r²SCAN+rVV10, optB88-vdW and RPBE are single points on those structures. optB88-vdW is close kin to rev-vdW-DF2, so their agreement shows little, and RPBE has no dispersion, so it binds large fragments too weakly. A star marks what is adsorbed. Each fragment is alone in its cell on a clean face, where a film that grows is crowded and rough. Energies are electronic, with no zero-point energy unless they say so. The slab is Ru56, with its lowest 28 atoms held, in a cell of 0.93 nm² by 25 Å, with a dipole correction. Its k-mesh is 2×2 shifted for structures and 3×3 for energies, which are extrapolated from a Gaussian smearing of 0.2 eV. Each energy had a search for lower electronic states. rev-vdW-DF2's also tested for a magnet, and the other methods have spin only where it found one. Wavenumbers are with the slab held still, so by the reduced mass the stretch of a bond to one of its atoms is too low, by up to about half where that atom is much the lighter. Reactants and products are each at their lowest found, and apart, from runs that aren't among those timed here. Free molecules and solids were relaxed in rev-vdW-DF2 too, in cells and meshes of their own, and each method has one cutoff for them and the slab. Atoms count as bonded within 1.22 times the sum of their covalent radii plus 0.1 Å, and hollows of different stacking aren't told apart.", "search": "The learned potential PET-MAD began 18 scans and 40 guesses with the bonds half made, and refined the lowest, which it also tried at 24 other places. Another learned potential climbed from 32 copies of the lowest tops. DFT tried 4 of the lowest paths, and a lower one may exist. Moves between sites and conformers are taken to be faster than the step. One calculator jumped between all these structures, which is the likely cause of any warning on its trajectory's energy.", "known_errors": ["Against 15 barriers of small molecules on Ru, Rh, Ir and NiAl, derived from measurements (three are those of functionals that match molecular beams, one of them RPBE), the mean absolute error was 0.41 eV (46% of the mean size) in rev-vdW-DF2, 0.50 (55%) in r²SCAN+rVV10, 0.35 (39%) in optB88-vdW and 0.16 (18%) in RPBE. On average rev-vdW-DF2 put the 7 from the gas 0.56 eV (77%) too low, the 5 splittings on the surface 0.29 eV (31%) too low and the 3 recombinations 0.28 eV (22%) too high. In rev-vdW-DF2, 29 differences between them of over 0.2 eV (0.87 on average) were 58% off, and 86% had the right sign. So rev-vdW-DF2 missed our pass mark (0.2 eV and 25%, with differences under 50% off and 85% right in sign). RPBE met it. Trends between faces are barely tested. No measured case had a halogen, a precursor or a large ligand, or was on Mo or a silicide.", "A random 162 steps were searched again on PET-MAD alone, about three times as hard and from another seed. In rev-vdW-DF2 its top was over 0.1 eV lower (about 14% of a typical barrier) in 24, and that much higher in 11. Only 10 of the lower ones were converged saddles that lead to the products, and those were at most 0.5 eV lower.", "As a test of the program alone, VASP made r²SCAN+rVV10 single points on the same structures for 1099 steps of smaller fragments without spin. Its barriers differed from our DFT code's by a mean 0.004 eV (0.6% of their mean size), and by at most 0.03."], "outcome": "The top is a saddle that was converged on DFT's forces, with a negative curvature along its mode. DFT relaxations from its two sides gave the structures before and after it. Those could stop at 0.05 eV/Å, so either may be a shelf and no true minimum.", "top_above_the_reactants_eV": {"rev-vdW-DF2": 0.5, "r²SCAN+rVV10": 0.5, "optB88-vdW": 0.59, "RPBE": 0.72, "range": "0.22 eV, 38% of their mean size (0.09 eV without RPBE)"}, "top_above_the_free_molecule_eV": {"rev-vdW-DF2": 0.15, "r²SCAN+rVV10": 0.02, "optB88-vdW": 0.2, "RPBE": 0.94, "range": "0.92 eV, 281% of their mean size (0.18 eV without RPBE)", "signs": "too near zero to tell"}, "reaction_energy_eV": {"rev-vdW-DF2": -0.51, "r²SCAN+rVV10": -0.65, "optB88-vdW": -0.31, "RPBE": -0.14, "range": "0.51 eV, 127% of their mean size (0.34 eV without RPBE)", "signs": "agree"}, "rates": {"about": "By transition-state theory, at kT/h over the highest in free energy of the top and the two sides, with no tunnelling, diffusion or count of equivalent paths. Where two fragments meet, a constant is per site, and is to be multiplied by both coverages. The adsorbate's atoms vibrate harmonically on a rigid slab, with imaginary modes and those under 50 cm⁻¹ raised to that, which understates the entropy of what is loosely bound.", "°C": [200, 300, 400], "forward": {"rev-vdW-DF2_zero_point_change_to_the_top_eV": -0.14, "rev-vdW-DF2_prefactor_over_the_top_at_300_°C_per_s": "5.2e+11", "log10_rate_constant_per_s": {"rev-vdW-DF2": [7.8, 8.5, 9.0], "r²SCAN+rVV10": [7.8, 8.5, 9.0], "optB88-vdW": [6.9, 7.7, 8.4], "RPBE": [5.5, 6.6, 7.4], "range": [2.3, 1.9, 1.6], "range_without_RPBE": [0.9, 0.8, 0.6]}}, "backward": {"rev-vdW-DF2_zero_point_change_to_the_top_eV": 0.02, "rev-vdW-DF2_prefactor_over_the_top_at_300_°C_per_s": "2.2e+13", "log10_rate_constant_per_s": {"rev-vdW-DF2": [2.3, 4.3, 5.7], "r²SCAN+rVV10": [0.9, 3.1, 4.7], "optB88-vdW": [3.5, 5.2, 6.5], "RPBE": [3.9, 5.6, 6.8], "range": [3.0, 2.5, 2.1], "range_without_RPBE": [2.6, 2.1, 1.8]}}, "from_the_gas": {"about": "Of an ideal gas that is trapped at every collision, and then either leaves or takes this step, on 15 sites a nm².", "collisions_per_site_and_s_at_10_Pa": [15000.0, 13000.0, 12000.0], "log10_chance_per_collision": {"rev-vdW-DF2": [-3.2, -3.0, -2.9], "r²SCAN+rVV10": [-1.8, -1.9, -1.9], "optB88-vdW": [-3.7, -3.4, -3.2], "RPBE": [-11.7, -10.0, -8.8], "range": [9.9, 8.1, 6.9], "range_without_RPBE": [1.9, 1.5, 1.3]}}}, "in_rev-vdW-DF2": {"apart": {"C2H6*": "no bond to the slab", "C2H5*": "C to 3 Ru; H to 1 Ru (×2)", "H*": "H to 3 Ru"}, "along_the_path": {"before": {"eV_against_the_top_on_the_structures_mesh": -0.51, "parting_C5–H8_Å": 1.12, "bonded": "no bond to the slab"}, "top": {"eV_against_the_top_on_the_structures_mesh": 0.0, "parting_C5–H8_Å": 1.54, "bonded": "C to 1 Ru; H to 1 Ru"}, "after": {"eV_against_the_top_on_the_structures_mesh": -0.82, "parting_C5–H8_Å": 2.83, "bonded": "H to 1 Ru (×2); C to 2 Ru; H to 2 Ru"}}, "at_the_top": {"bonds_to_the_slab_Å": {"C5–Ru(s)": [2.27], "H8–Ru(s)": [1.71]}, "own_bonds_Å": {"C1–H2": 1.1, "C1–H3": 1.12, "C1–H4": 1.1, "C1–C5": 1.51, "C5–H6": 1.1, "C5–H7": 1.1}, "bader_charge_e": -0.12, "bader_charges_e": {"C1": 0.01, "H2": 0.02, "H3": -0.04, "H4": 0.02, "C5": -0.15, "H6": 0.03, "H7": 0.04, "H8": -0.05}, "work_function_eV": {"clean": 5.2, "with_it": 4.6}, "d_band_centre_of_the_bonded_atoms_when_clean_eV": -1.37, "largest_move_of_a_slab_atom_Å": 0.11, "wavenumbers_cm-1": "909i 70 86 146 203 293 367 548 669 861 939 1009 1119 1180 1333 1381 1390 1437 1686 2673 2924 2938 2980 2993", "structure_Å": "C1 0.00 0.00 2.73; H2 1.05 0.28 2.58; H3 -0.65 0.73 2.18; H4 -0.25 0.18 3.80; C5 -0.28 -1.43 2.34; H6 0.29 -2.15 2.94; H7 -1.35 -1.70 2.44; H8 0.76 -1.73 1.24; Ru(s) -0.52 -1.76 0.10"}}, "notes": ["In RPBE the reactant lies above the free molecule at this structure, so that method's rates here mean little.", "No barrier was sought between the gas and its adsorbed state."], "run_times": ["a search for a fragment's poses with the learned potential PET-MAD (64 atoms): 340 s on 16 vCPUs (Intel Xeon).", "a search for a step's saddles with the learned potential PET-MAD (64 atoms): 838 s on 16 vCPUs (Intel Xeon).", "rev-vdW-DF2 search for a saddle and its ends in our DFT code, with the learned potential PET-MAD choosing the steps, 2 runs (64 atoms): 400 to 913 s each on 16 vCPUs (AMD EPYC).", "rev-vdW-DF2 relaxation of a slab in our DFT code (56 atoms): 27 s on 16 vCPUs (AMD EPYC).", "rev-vdW-DF2 single point on a slab in our DFT code, with a search for lower electronic states, 3 runs (56 to 64 atoms): 19 to 386 s each on 16 vCPUs (AMD EPYC).", "r²SCAN+rVV10 single point on a slab in our DFT code, with a search for lower electronic states, 2 runs (56 to 64 atoms): 107 to 171 s each on 16 vCPUs (AMD EPYC, Intel Xeon).", "optB88-vdW single point on a slab in our DFT code, with a search for lower electronic states, 2 runs (56 to 64 atoms): 56 to 68 s each on 16 vCPUs (Intel Xeon).", "RPBE single point on a slab in our DFT code, with a search for lower electronic states, 2 runs (56 to 64 atoms): 29 to 96 s each on 16 vCPUs (AMD EPYC, Intel Xeon).", "searches for saddles and their ends with a learned potential, and not DFT (64 atoms): 20 s on one shared H100.", "rev-vdW-DF2 force constants of an adsorbate by finite differences in our DFT code, 2 runs (64 atoms): 436 to 602 s each on 16 vCPUs (Intel Xeon)."]}